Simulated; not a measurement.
{"material": "amorphous Zn₆₃Sn₂₂In₁₅ oxide", "nominal_atomic_percent": {"In": 6.54, "O": 56.43, "Sn": 9.59, "Zn": 27.45}, "how_its_cells_were_made": "The learned potential PET-MAD-S 1.6 cooled 6 melts of about 99 atoms (starting temperature 3000 to 4000 K) at 66 to 87 K/ps, with its pressure corrected to DFT's, to 45% of their starting temperature, and then to 300 K in a few ps. VASP, in r²SCAN+rVV10 without spin, then relaxed each glass's atoms and volume at 0 K. Springs kept the hot anions from pairing. So fast a quench leaves more disorder than a real glass has, and the composition may really crystallise or unmix.", "cell": "Number 1 of 6. One cell's values scatter about the glass's.", "atoms_in_the_cell": {"In": 6, "O": 56, "Sn": 10, "Zn": 27}, "structure": {"method": "A learned potential's quench, last relaxed in r²SCAN+rVV10 by our DFT code.", "cubic_cell_side_angstrom": 10.779, "positions_angstrom": {"In": [[3.18, 4.37, 8.35], [1.51, 9.65, 6.84], [0.31, 6.63, 8.31], [1.93, 7.69, 0.67], [8.9, 0.75, 3.24], [3.84, 4.37, 0.6]], "O": [[8.03, 8.47, 6.83], [6.74, 6.0, 6.92], [8.7, 1.53, 7.45], [3.53, 9.94, 7.75], [2.46, 0.2, 2.48], [6.6, 6.33, 10.21], [4.9, 4.19, 9.55], [2.63, 0.3, 5.44], [9.95, 3.98, 0.93], [5.0, 1.52, 5.76], [6.28, 10.61, 7.18], [6.81, 4.63, 3.93], [0.51, 8.68, 8.36], [1.64, 5.41, 7.25], [2.57, 0.58, 10.22], [10.15, 0.73, 4.97], [5.44, 9.26, 4.71], [4.88, 6.58, 5.07], [9.36, 3.8, 6.2], [5.71, 8.95, 9.48], [7.59, 1.89, 4.5], [3.58, 2.88, 3.93], [7.79, 7.66, 4.22], [2.18, 3.57, 10.02], [6.71, 3.27, 7.37], [0.29, 9.15, 4.72], [1.19, 2.95, 5.51], [8.5, 9.66, 9.89], [1.93, 3.67, 1.84], [10.23, 6.68, 6.22], [5.83, 10.31, 1.85], [9.17, 5.54, 8.74], [0.46, 7.09, 2.42], [7.96, 1.38, 1.39], [4.27, 5.15, 2.53], [8.57, 9.62, 2.41], [8.65, 6.55, 1.44], [3.68, 9.05, 0.31], [0.42, 9.18, 0.61], [3.6, 6.43, 0.2], [1.94, 5.85, 4.61], [4.78, 2.68, 1.54], [2.97, 8.14, 2.74], [3.99, 6.41, 8.07], [7.9, 3.37, 9.93], [5.92, 7.55, 2.05], [10.74, 3.08, 8.29], [10.7, 1.1, 10.35], [3.99, 4.28, 6.24], [10.14, 4.33, 3.76], [2.94, 2.3, 7.82], [5.62, 1.0, 9.95], [2.58, 8.17, 5.76], [0.69, 0.6, 7.63], [0.02, 1.18, 2.45], [0.78, 6.35, 10.32]], "Sn": [[3.26, 6.31, 6.23], [4.24, 10.38, 9.6], [6.97, 1.52, 6.38], [1.49, 7.74, 4.03], [10.48, 1.95, 6.47], [5.25, 7.6, 0.14], [3.12, 2.39, 5.81], [1.41, 1.83, 9.13], [8.73, 3.61, 8.12], [4.54, 10.34, 6.05]], "Zn": [[10.04, 5.54, 2.29], [6.46, 7.73, 5.72], [8.43, 3.73, 4.46], [1.09, 0.21, 1.0], [5.85, 4.82, 5.72], [7.32, 6.32, 2.89], [9.34, 8.29, 5.3], [6.76, 9.1, 3.16], [2.62, 4.55, 3.42], [9.74, 8.27, 1.61], [10.38, 9.87, 9.61], [3.07, 1.98, 2.26], [7.36, 9.43, 8.38], [6.02, 1.33, 1.11], [8.5, 6.61, 7.2], [0.18, 3.05, 2.53], [0.27, 4.91, 5.61], [4.47, 6.94, 3.22], [6.06, 2.71, 9.28], [5.78, 5.81, 8.57], [5.33, 3.62, 3.2], [7.74, 10.25, 0.69], [8.31, 5.47, 10.6], [3.98, 9.82, 2.2], [1.08, 0.27, 4.0], [0.76, 4.53, 0.08], [9.22, 2.26, 0.2]]}}, "density": {"method": "The volume that VASP's r²SCAN+rVV10 gave after the learned potential's quench.", "known_error": "It was 4% from the measured density (root mean square) in 45 oxide glasses and dense films.", "g_per_cm3": 6.02}, "thermal_conductivity": {"method": "Calculated by the harmonic theory of Allen and Feldman, in r²SCAN+rVV10 without spin, by our plane-wave PAW DFT code. That relaxed the cell's atoms again at its volume, to 0.003 eV/Å, and found its force constants by perturbation theory, at 500 eV and Γ. They were interpolated to 4×4×4 wavevectors, with the long-ranged forces of the Born charges. A mode's diffusivity sums its couplings to the others by the heat flux, and we gave that sum's delta function a Gaussian's standard deviation of 0.97 meV, which is four spacings of the lower half of the modes. The modes have Bose–Einstein statistics, and the structure is frozen at every temperature. Anharmonicity, the long free paths of sound waves, any electrons' heat and a film's interfaces are left out.", "known_error": "It usually reads low, and it failed its check on films. For about 55 bulk oxide glasses at room temperature, it gave a median 0.8 of the measured value, and 0.65 to 1.1 for eight in ten. About a quarter of those were measured as diffusivities, which we multiplied by our own heat capacities. For 19 oxide and nitride films the median was 0.8 too, but that range was 0.5 to 1.6, and it predicted the changes between one laboratory's films no better than assuming none. In–Zn and In–Ga–Zn oxides read 0.45 to 0.75, and no oxide of Hf or Zr could be checked. Other temperatures are nearly unchecked, and the cold values can be much lower still, as Si₃N₄'s was at 100 K.", "at_300_k_w_per_m_k": 0.785, "along_x_y_and_z_at_300_k_w_per_m_k": [0.842, 0.729, 0.784], "by_temperature_w_per_m_k": {"100 K": 0.453, "150 K": 0.587, "200 K": 0.679, "250 K": 0.742, "300 K": 0.785, "400 K": 0.837, "500 K": 0.865, "600 K": 0.882}}, "dielectric_response": {"method": "Perturbation theory in r²SCAN+rVV10 by our DFT code, on a shifted 2×2×2 mesh, with the ions' part from the harmonic modes at Γ. One soft mode can dominate that part in a cell.", "known_error": "These weren't themselves checked against measurements. In 356 oxide cells both constants were a median 2% above those of a method in VASP, whose static constant erred by about 25% against measured oxides. That one was 1.6 to 1.8 times too high for five of nine films with much La or Zr, and only 0.4 to 0.6 of the four highest measured constants, those of Nb₂O₅, SrTa₂O₆, LaLuO₃ and a bismuth borate.", "electronic_dielectric_constant": 4.29, "static_dielectric_constant": 12.3, "mean_born_charges_e": {"In": 3.21, "O": -2.06, "Sn": 3.86, "Zn": 2.13}}, "run_times": ["r²SCAN+rVV10 relaxation, perturbation theory with a field and Allen–Feldman sums in our DFT code (99 atoms): 714 s on 16 vCPUs (AMD EPYC)."]}